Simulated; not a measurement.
{"formula": "HfZr3O8", "space_group": "P1", "property": "spin–orbit splittings at the band edges", "method": {"name": "r²SCAN with spin–orbit coupling", "program": "dft", "known_error": "In our tests on 11 semiconductors with no atom heavier than tellurium, r²SCAN's split-off energies were typically 5% under the measured ones (in Carrier and Wei, arXiv:cond-mat/0403409), while its gaps are usually too narrow, and its spin splittings have had only one test against measurement (Sakano et al., arXiv:1205.3005)."}, "notes": ["The bands, and so the gap, were made self-consistent with spin–orbit coupling, with no atom moved.", "Coordinates of k are in the reciprocal axes of the conventional cell.", "The remaining notes are on the crystal's structure and ground state.", "The gap in r²SCAN is typically 20 to 30% too narrow, by our tests."], "structure": {"cell": {"a": 5.062, "b": 5.088, "c": 5.276, "alpha": 89.92, "beta": 89.98, "gamma": 89.85}, "sites": [["Hf", "1a", 0, 0, 0], ["Zr", "1a", 0.0015, 0.4996, 0.5627], ["Zr", "1a", 0.534, 0.9992, 0.501], ["Zr", "1a", 0.5339, 0.4999, 0.0624], ["O", "1a", 0.1996, 0.8585, 0.6688], ["O", "1a", 0.2, 0.3551, 0.8999], ["O", "1a", 0.3337, 0.8597, 0.1672], ["O", "1a", 0.3392, 0.361, 0.4006], ["O", "1a", 0.732, 0.7508, 0.8025], ["O", "1a", 0.7329, 0.2495, 0.7626], ["O", "1a", 0.8059, 0.7519, 0.3005], ["O", "1a", 0.807, 0.2502, 0.261]], "relaxed_in": "r²SCAN", "starting_structure": "an ordered model of a disordered alloy, made by putting other elements into a structure from the Materials Project or the Crystallography Open Database and relaxing it with the learned potential PET-OMat"}, "values": {"r²SCAN_gap_without_the_coupling_eV": 4.43, "r²SCAN_gap_with_the_coupling_eV": 4.42, "valence_top_at": "Γ", "conduction_bottom_at": "near k = (−0.43, 0.37, 0.29)", "valence_spin_splitting_meV": 0, "valence_spin_splitting_coefficient_α_eV_Å": "under 0.05", "conduction_spin_splitting_meV": 32}, "ground_state": {"method": "r²SCAN", "program": "dft", "energy_above_hull_meV_per_atom": 18, "magnetic_order": "none"}, "notes_on_the_results": {"notes": ["Without the coupling, the valence edge at Γ has three levels within 249 meV. With it, the second pair of levels there lies 103 meV lower than the first, and the third 251 meV lower. The closest fit to one threefold level has a split-off energy of 24 meV. That doesn't count as a value, since unrelated levels can fit so small an energy by chance.", "Without the coupling, the conduction edge isn't a threefold level that lies clear of the other bands, so it gets no split-off energy.", "Spins at the valence edge: the band's two branches lie within 1 meV of each other. Near Γ they have no splitting that is linear in k, or one with a coefficient under 0.05 eV Å.", "Spins at the conduction edge: the band's two branches lie 32 meV apart, with their spins roughly along [1 −1 1]. The edge is a valley away from the k-points at which time reversal makes them meet, so it has no linear coefficient."]}, "run_times": {"this_property": ["r²SCAN+SOC single point with band energies (12 atoms, 72 k-points, with a search for the band edges over many further k-points): 21 s on 16 vCPUs (AMD EPYC)."]}}